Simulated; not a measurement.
{"material": "amorphous SiO₂/largely crystalline HfO₂ with an oxide layer of Nb, at 3.6×10¹⁴ cations/cm²", "family": "thinner and thicker dipole layers between amorphous silica and largely crystalline hafnia", "design": {"dopant": "Nb", "codopant": null, "share": 50, "cations": 4}, "added_cations_1e14_per_cm2": {"Nb": 3.63}, "method": "Learned potentials made this structure. NEP89 quenched the two films, and PET-MAD relaxed them, and then, with every mass set to 25 u, melted the middle of the stack at 5000 K, held it at 3200 K for 4.5 ps, cooled it to 1400 K in 9 ps and then to 100 K, and relaxed it. r²SCAN at 500 eV (PAW, Γ point, dipole correction) then relaxed it for up to 12 steps, towards 0.12 eV/Å. Atoms tagged 0 stayed where the potentials put them, and those tagged 2 moved as one body. The undoped stacks' and crystalline oxides' values were calculated beforehand in the DFT code, with the same PAW files. A threshold shift is the vacuum step of a blank, which is the same stack with a layer of HfO₂, less this stack's. The blank's layer has as many cations as this one. What HSE06 adds to the blank is taken from a blank with eight. No cell was tested for whether bonds still join the silica to the hafnia.", "check_against_measurements": "At this dose the method failed its check. With La, Al and Y, mean shifts from the blank were 0.165 V off, where predicting no shift gives 0.166, though the three came out in the measured order. From the stack with no layer, which wasn't the check's zero, they were 0.05 V off. The measured values were interpolated or scaled from other doses, and the other elements and quantities are unchecked at this one. No measured shift was compared for Nb.", "limits": "There is no silicon channel, gate metal or fixed charge, and the layer was put at the interface by hand. The potentials have no explicit long-range electrostatics. PET-MAD's energies favour large dipoles more than r²SCAN's do, so it probably exaggerates differences between layers. The slab's free faces can set its gap. The melt's height is fixed by an assumed volume for each oxide, which the added thickness mostly repeats.", "note": "This is one small glass. Its step scatters from glass to glass by 0.6 to 1.2 V, depending on the layer, so only the mean of many is a prediction. A state's shares are as the DFT code divides it among the atoms, and another division would give other shares.", "zero_of_the_shifts": "The blank only adds HfO₂ to HfO₂, which should shift nothing, yet its vacuum step lies 0.21 ± 0.05 V from that of the stack with no layer, for an unknown cause. So the zero of these shifts is unsure by about that much, and those from the blank were mostly more negative than the measured ones.", "threshold_shift_of_all_cells_V": {"mean": -0.245, "standard_error": 0.067, "cells": 128, "mean_from_the_stack_with_no_layer": -0.032}, "r2SCAN": {"vacuum_step_hafnia_less_silica_eV": -1.602, "slab_gap_eV": 3.545, "highest_filled_state_shares": {"O": 0.94, "Si": 0.02, "Hf": 0.03, "Nb": 0.01}, "lowest_empty_state_shares": {"O": 0.3, "Si": 0.01, "Hf": 0.02, "Nb": 0.67}, "threshold_shift_V": -0.013, "largest_force_left_eV_per_angstrom": 0.094, "dopants": {"Nb": {"effective_coordination_number": 4.28, "oxygen_bond_angstrom": 1.903, "share_of_its_oxygens_on_Si": 0.35, "share_of_its_oxygens_on_Hf": 0.59}}, "Si_O_Si_bridges": 44, "oxygens_on_one_Si": 8, "O_O_bonds": 0}, "structure_from_the_learned_potentials": {"cell_angstrom": [10.5, 10.5, 28.0], "elements": "O O Si O O O O Si O O O Si O O O Si O Si Si O O O O O O O Si O Si Si O O O Si O O Si O Si O Si O O O O Si O O Si O Si O O O O Si O O Si O O Si Si O O Si Si O Si Si O O O O Hf O O O O O O O O O Hf Hf O Hf Hf O O Hf O Hf O O O Hf O Hf Hf O O O O O O Hf Hf O O O Hf Hf O O Hf O Hf O O Hf O O O Hf O O O O Hf Hf O Hf O O O Hf O O O O Hf Hf O Nb O O O O Nb O O O O Nb Nb O", "tags": "10001001100001100100101100100110101011111001100111110011100001001111001122121112221222121112211211212121222122111212121122221221111222112111212111111111111111", "positions_angstrom": [[6.327, 9.012, 9.861], [10.329, 9.98, 5.399], [3.38, 1.358, 6.102], [6.757, 5.049, 8.296], [0.642, 9.475, 9.985], [6.169, 8.656, 5.599], [4.841, 9.188, 7.781], [2.904, 8.352, 11.113], [3.44, 4.744, 11.391], [3.032, 5.545, 5.174], [8.821, 7.913, 5.475], [7.364, 7.682, 6.143], [7.902, 3.769, 6.327], [8.0, 7.095, 10.292], [3.355, 2.224, 10.534], [0.332, 0.782, 6.218], [10.494, 8.426, 7.508], [4.198, 2.076, 9.132], [10.331, 9.633, 8.597], [9.469, 2.91, 8.323], [9.062, 4.713, 10.445], [4.723, 3.605, 8.924], [4.659, 6.102, 9.532], [5.267, 0.867, 9.385], [10.488, 4.592, 6.619], [1.016, 7.548, 5.208], [10.045, 3.776, 9.587], [3.54, 8.05, 5.837], [9.413, 3.357, 6.763], [3.626, 6.194, 10.774], [9.756, 2.656, 12.93], [0.295, 0.471, 7.821], [0.122, 2.615, 10.494], [10.304, 8.426, 5.877], [2.341, 7.067, 10.238], [1.853, 0.997, 5.782], [0.472, 9.706, 11.59], [8.1, 5.878, 12.72], [3.259, 3.203, 11.851], [5.854, 2.993, 15.261], [0.493, 2.272, 12.001], [9.912, 2.078, 5.895], [6.963, 6.157, 5.839], [6.51, 4.856, 10.826], [0.799, 4.688, 9.084], [3.625, 4.202, 5.94], [1.872, 6.428, 7.34], [1.77, 8.88, 12.134], [7.667, 8.327, 9.27], [3.696, 9.462, 10.228], [5.658, 4.837, 9.434], [0.76, 0.713, 11.959], [3.558, 1.579, 7.709], [3.666, 2.724, 5.251], [4.327, 2.916, 13.023], [5.015, 9.754, 9.297], [9.795, 2.164, 15.53], [4.324, 0.111, 5.635], [2.386, 6.914, 5.856], [5.187, 4.408, 6.308], [7.48, 7.823, 7.742], [7.925, 5.668, 11.109], [4.714, 9.126, 6.18], [2.556, 3.998, 7.164], [9.962, 5.924, 15.214], [8.838, 2.395, 14.217], [4.483, 2.47, 14.59], [1.786, 3.081, 12.485], [6.7, 4.818, 6.685], [1.29, 4.928, 7.576], [9.51, 9.369, 12.269], [8.793, 9.504, 9.153], [6.418, 5.656, 22.761], [1.168, 8.41, 21.001], [2.96, 3.222, 17.496], [1.16, 5.683, 20.81], [4.738, 7.235, 17.084], [1.131, 4.393, 17.297], [8.12, 3.838, 14.434], [4.672, 8.412, 20.989], [4.671, 0.437, 20.804], [6.419, 0.406, 22.757], [8.343, 9.209, 17.397], [2.916, 5.658, 22.755], [9.921, 9.53, 21.298], [8.167, 1.693, 22.394], [2.946, 4.535, 19.163], [8.167, 6.942, 22.391], [1.19, 0.517, 18.73], [1.151, 1.91, 17.096], [8.086, 0.962, 13.971], [4.668, 1.695, 22.388], [4.667, 3.161, 20.999], [4.487, 0.466, 18.75], [6.431, 4.446, 19.062], [9.918, 8.095, 22.826], [6.511, 7.052, 18.887], [8.379, 0.293, 18.707], [6.416, 8.098, 22.813], [4.645, 5.87, 18.648], [4.668, 6.947, 22.383], [4.039, 7.39, 11.862], [6.416, 2.848, 22.822], [1.552, 9.966, 16.929], [1.164, 3.158, 20.998], [9.915, 5.653, 22.761], [8.174, 8.407, 21.001], [9.652, 7.903, 16.423], [9.914, 4.277, 21.291], [9.915, 2.846, 22.819], [8.247, 4.379, 17.039], [4.639, 9.738, 17.189], [8.092, 5.762, 18.6], [2.915, 4.278, 21.291], [10.08, 9.74, 19.211], [2.922, 8.097, 22.812], [2.974, 8.364, 17.162], [9.922, 0.405, 22.77], [9.904, 3.152, 17.527], [2.855, 7.0, 18.706], [2.916, 2.847, 22.818], [2.921, 9.53, 21.287], [8.174, 0.432, 20.813], [4.669, 5.682, 20.806], [9.827, 4.498, 19.148], [1.166, 1.694, 22.39], [2.923, 0.406, 22.755], [3.677, 8.581, 15.004], [1.158, 7.386, 16.84], [6.42, 9.953, 19.07], [6.379, 3.3, 17.159], [6.418, 4.279, 21.293], [8.165, 3.154, 20.998], [1.165, 6.944, 22.39], [9.957, 1.709, 18.9], [3.239, 2.807, 15.535], [8.166, 5.682, 20.809], [1.09, 5.959, 18.549], [4.605, 4.526, 17.188], [2.862, 9.649, 19.107], [1.164, 0.435, 20.809], [9.736, 6.922, 18.304], [6.425, 9.53, 21.288], [6.359, 8.477, 17.416], [4.666, 0.819, 14.429], [8.305, 5.736, 14.7], [2.826, 1.729, 18.945], [6.488, 9.301, 12.973], [4.948, 2.077, 17.773], [1.825, 0.679, 14.282], [8.222, 9.519, 13.691], [7.787, 1.856, 17.595], [7.723, 6.776, 16.492], [6.585, 9.303, 15.476], [9.916, 9.708, 15.216], [0.73, 0.609, 15.578], [5.091, 9.548, 14.428], [8.526, 7.832, 14.439]]}, "structure_after_r2SCAN": {"cell_angstrom": [10.5, 10.5, 28.0], "elements": "O O Si O O O O Si O O O Si O O O Si O Si Si O O O O O O O Si O Si Si O O O Si O O Si O Si O Si O O O O Si O O Si O Si O O O O Si O O Si O O Si Si O O Si Si O Si Si O O O O Hf O O O O O O O O O Hf Hf O Hf Hf O O Hf O Hf O O O Hf O Hf Hf O O O O O O Hf Hf O O O Hf Hf O O Hf O Hf O O Hf O O O Hf O O O O Hf Hf O Hf O O O Hf O O O O Hf Hf O Nb O O O O Nb O O O O Nb Nb O", "tags": "10001001100001100100101100100110101011111001100111110011100001001111001122121112221222121112211211212121222122111212121122221221111222112111212111111111111111", "positions_angstrom": [[6.352, 8.98, 9.867], [10.329, 9.98, 5.399], [3.38, 1.358, 6.102], [6.757, 5.049, 8.296], [0.703, 9.483, 9.943], [6.169, 8.656, 5.599], [4.841, 9.188, 7.781], [2.962, 8.309, 11.106], [3.437, 4.679, 11.389], [3.032, 5.545, 5.174], [8.821, 7.913, 5.475], [7.364, 7.682, 6.143], [7.902, 3.769, 6.327], [8.032, 7.025, 10.255], [3.352, 2.167, 10.471], [0.332, 0.782, 6.218], [10.494, 8.426, 7.508], [4.232, 2.056, 9.104], [10.331, 9.633, 8.597], [9.469, 2.91, 8.323], [9.099, 4.613, 10.439], [4.723, 3.605, 8.924], [4.658, 6.073, 9.532], [5.306, 0.851, 9.359], [10.488, 4.592, 6.619], [1.016, 7.548, 5.208], [10.111, 3.729, 9.572], [3.54, 8.05, 5.837], [9.413, 3.357, 6.763], [3.624, 6.138, 10.776], [9.824, 2.733, 12.769], [0.295, 0.471, 7.821], [0.328, 2.571, 10.397], [10.304, 8.426, 5.877], [2.351, 7.026, 10.248], [1.853, 0.997, 5.782], [0.503, 9.617, 11.549], [8.166, 5.736, 12.657], [3.339, 3.116, 11.8], [6.158, 2.563, 15.02], [0.578, 2.211, 11.924], [9.912, 2.078, 5.895], [6.963, 6.157, 5.839], [6.532, 4.806, 10.807], [0.813, 4.708, 9.082], [3.625, 4.202, 5.94], [1.872, 6.428, 7.34], [1.827, 8.86, 12.104], [7.689, 8.292, 9.275], [3.74, 9.423, 10.22], [5.665, 4.822, 9.43], [0.604, 0.63, 12.025], [3.558, 1.579, 7.709], [3.666, 2.724, 5.251], [4.531, 2.786, 12.835], [5.05, 9.735, 9.295], [10.228, 1.965, 15.289], [4.324, 0.111, 5.635], [2.386, 6.914, 5.856], [5.187, 4.408, 6.308], [7.48, 7.823, 7.742], [7.962, 5.589, 11.049], [4.714, 9.126, 6.18], [2.556, 3.998, 7.164], [10.278, 5.658, 15.034], [9.1, 2.226, 14.11], [4.756, 2.191, 14.337], [1.909, 2.899, 12.504], [6.7, 4.818, 6.685], [1.29, 4.928, 7.576], [9.572, 9.127, 12.158], [8.81, 9.478, 9.176], [6.889, 5.256, 22.508], [1.639, 8.01, 20.747], [3.436, 2.882, 17.295], [1.631, 5.282, 20.556], [5.162, 6.985, 16.917], [1.596, 4.096, 17.057], [8.312, 3.609, 14.489], [5.143, 8.012, 20.736], [5.142, 0.037, 20.551], [6.89, 0.006, 22.503], [8.804, 8.779, 17.233], [3.387, 5.258, 22.502], [10.392, 9.13, 21.045], [8.637, 1.293, 22.14], [3.428, 4.167, 18.93], [8.638, 6.542, 22.138], [1.625, 0.179, 18.476], [1.612, 1.614, 16.887], [8.413, 0.765, 13.878], [5.139, 1.295, 22.134], [5.138, 2.761, 20.745], [4.944, 0.127, 18.476], [6.862, 4.069, 18.834], [10.389, 7.695, 22.572], [6.964, 6.69, 18.688], [8.821, -0.072, 18.444], [6.887, 7.697, 22.559], [5.093, 5.532, 18.413], [5.139, 6.547, 22.129], [4.075, 7.322, 11.847], [6.887, 2.447, 22.569], [2.015, 9.689, 16.68], [1.635, 2.758, 20.744], [10.386, 5.253, 22.508], [8.645, 8.007, 20.747], [10.136, 7.597, 16.158], [10.384, 3.877, 21.038], [10.386, 2.445, 22.565], [8.705, 3.995, 16.95], [5.058, 9.522, 16.756], [8.524, 5.382, 18.432], [3.386, 3.878, 21.038], [10.556, 9.382, 18.957], [3.392, 7.696, 22.559], [3.364, 8.043, 16.938], [10.392, 0.004, 22.517], [10.408, 2.865, 17.287], [3.272, 6.63, 18.465], [3.386, 2.446, 22.565], [3.392, 9.129, 21.034], [8.644, 0.031, 20.56], [5.14, 5.282, 20.552], [10.34, 4.155, 18.939], [1.637, 1.293, 22.137], [3.393, 0.005, 22.501], [3.958, 8.248, 14.832], [1.594, 7.085, 16.598], [6.833, 9.577, 18.803], [6.827, 2.947, 16.854], [6.889, 3.878, 21.039], [8.635, 2.754, 20.745], [1.636, 6.544, 22.136], [10.368, 1.351, 18.604], [3.56, 2.539, 15.328], [8.636, 5.281, 20.556], [1.509, 5.624, 18.32], [5.077, 4.233, 16.922], [3.365, 9.279, 18.826], [1.634, 0.035, 20.556], [10.145, 6.532, 18.001], [6.896, 9.13, 21.034], [6.834, 8.116, 17.205], [4.85, 0.546, 14.123], [8.577, 5.532, 14.559], [3.281, 1.354, 18.724], [6.647, 9.047, 13.013], [5.366, 1.792, 17.572], [2.216, 0.376, 14.035], [8.384, 9.303, 13.669], [8.118, 1.416, 17.318], [7.948, 6.401, 16.238], [7.087, 9.159, 15.391], [10.331, 9.465, 15.104], [1.14, 0.358, 15.342], [5.361, 9.35, 14.541], [8.927, 7.62, 14.337]]}, "run_times": ["melt and quench of 2 cells with the learned potential PET-MAD, 64 runs (158 atoms): 1,985 to 5,702 s each on 4 vCPUs (AMD EPYC, Intel Xeon).", "r²SCAN relaxation, 128 runs (158 atoms): 85 to 743 s each on 16 vCPUs (AMD EPYC, Intel Xeon).", "HSE06 single point, 4 runs (158 atoms): 402 to 542 s each on 16 vCPUs (AMD EPYC)."]}